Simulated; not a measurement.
{"formula": "RbCoTc2O8", "space_group": "P-3", "property": "magnetic ordering temperature, exchange couplings and magnons", "method": {"name": "r²SCAN linear response, with a classical Monte Carlo", "program": "The DFT code and UppASD 6.0.2", "known_error": "For each of ten metals of 3d elements in our tests, it gave too high an ordering temperature, by a factor of up to two, and for SrFeO₃ by four."}, "notes": ["The spins are turned slightly, with all the electrons free to relax, and the energy is mapped on E = −Σ J e·e over pairs of unit vectors, so a positive J favours parallel spins.", "The response is on a k-mesh of 144 points, with 132 empty bands and a smearing of 0.05 eV.", "The response leaves out the U with which the crystal was relaxed.", "The Curie–Weiss temperature is much rougher than an ordering temperature, and can have the wrong sign where couplings compete.", "A coupling's neighbours are the number of such pairs that an atom of its first site has, on average.", "The remaining notes are on the crystal's structure and ground state.", "r²SCAN+U can choose the wrong magnetic order, or give one to a crystal that really has none."], "caution": "Some of these results are doubtful; see the notes after them.", "values": {"curie_temperature_K": 119, "mean_field_temperature_K": 247, "curie_weiss_temperature_K": 247, "model_keeps_the_order": true, "magnon_bandwidth_meV": 96, "mean_spins_with_what_they_induce_μB": {"Co": 1.99}, "chief_couplings": [{"pair": "Co–Co", "distance_Å": 5.4, "neighbours": 6, "J_meV": 10.7}, {"pair": "Co–Co", "distance_Å": 9.35, "neighbours": 6, "J_meV": 0.02}, {"pair": "Co–Co", "distance_Å": 10.79, "neighbours": 6, "J_meV": -0.05}]}, "structure": {"cell": {"a": 5.397, "c": 7.791}, "sites": [["Rb", "1a", 0, 0, 0], ["Co", "1b", 0, 0, 0.5], ["Tc", "2d", "1/3", "2/3", 0.2764], ["O", "2d", "1/3", "2/3", 0.0555], ["O", "6g", 0.0626, 0.3323, 0.345]], "relaxed_in": "r²SCAN+U (U = 2.3 eV on Co)", "starting_structure": "a calculated one from the Alexandria database"}, "ground_state": {"method": "r²SCAN+U", "program": "dft", "energy_above_hull_meV_per_atom": 64, "magnetic_order": "ferromagnetic"}, "notes_on_the_results": {"notes": ["In this calculation it is an insulator, with a gap of 0.18 eV. That is judged on a k-mesh, between whose points so narrow a gap may close.", "All of one atom's couplings add up to: Co +64.0 meV. The model fades them out between 7 and 14 Å, and each sum is of the faded ones, though the chief couplings are given whole.", "In the model this order is stable against every small turn, so no spiral, canting or other order lies lower.", "In one direction its order has next to no stiffness, since its layers or chains are hardly coupled or since couplings cancel, and a lone layer or chain of such spins never quite orders. So the Monte Carlo's figure is only an estimate: the temperature at which the order spreads across the finite sample that was simulated, or across one of its layers. Whether and where the real crystal orders would depend on its anisotropy and on quantum fluctuations, which are left out.", "The magnons are from linear spin-wave theory without anisotropy, and some spins twist almost freely, at least in one direction, so no stiffness is given for the long waves.", "The remaining notes are on the crystal's structure and ground state.", "The Co ions lie on a symmetry axis and, by a rough count from the net moment, may have their d level partly filled. Uniform strains that split it led to no clearly lower state, but no run started from a Jahn–Teller distortion that alternates from ion to ion. So r²SCAN+U could have missed a gap that needs such a distortion, or an order of the orbitals or charges.", "The ground state's Fermi level lies about 0.3 eV above a gap of about 1.8 eV, with 1 electron between them for every 12 atoms.", "The crystal comes out as a metal with its U, which suits insulators: a U favours moments, and an order of charges or orbitals that would open a gap can be missed."]}, "run_times": {"this_property": ["r²SCAN single point (12 atoms, 81 k-points, spin-polarised, light settings): 24 s on 4 vCPUs (Intel Xeon).", "r²SCAN single point with exchange couplings (12 atoms, 144 k-points, spin-polarised): 2.5 min on 16 vCPUs (Intel Xeon).", "UppASD, classical Heisenberg Monte Carlo temperature scan with the model's ground state and spin waves (1 spin and 28 couplings per cell, supercells of some thousands of spins): 37 s on 16 vCPUs (Intel Xeon).", "Together these used 51 vCPU-minutes."]}}